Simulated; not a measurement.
{"formula": "Sr2YBiO6", "space_group": "Fm-3m", "property": "Bader charges", "method": {"name": "r²SCAN, with Bader's analysis of the density", "program": "our DFT code", "known_error": "In our tests on over 100 crystals, our DFT code's and VASP's mean charges of an element differed by 0.01 e in the median, and by about 0.3 e at most, in perchlorates, where our DFT code's match a calculation with all the electrons."}, "notes": ["A Bader charge is not an oxidation state: in a salt it's usually smaller, and in an alloy it also counts how the atoms share the space.", "Our own script averages the atoms' charges, and gives any maximum of the density on a bond between two like atoms of a non-metal or metalloid to those atoms.", "The values leave out spin–orbit coupling.", "The remaining notes are on the crystal's structure and ground state.", "The gap in r²SCAN is typically 20 to 30% too narrow, by our tests."], "values": {"mean_charges_e": {"Sr": 1.66, "Y": 2.21, "Bi": 2.67, "O": -1.37}, "mean_basin_volumes_Å3": {"Sr": 18.6, "Y": 11.4, "Bi": 11.5, "O": 15.5}}, "structure": {"cell": {"a": 8.49}, "sites": [["Sr", "8c", 0.25, 0.25, 0.25], ["Y", "4a", 0, 0, 0], ["Bi", "4b", 0.5, 0.5, 0.5], ["O", "24e", 0.2569, 0, 0]], "relaxed_in": "r²SCAN", "starting_structure": "a calculated one from the Materials Project"}, "ground_state": {"method": "r²SCAN", "program": "our DFT code", "energy_above_hull_meV_per_atom": 93, "magnetic_order": "none"}, "notes_on_the_results": {"notes": ["The remaining notes are on the crystal's structure and ground state.", "The crystal lies 93 meV per atom above another structure of this formula, one built by analogy with a form of Sr₂DyBiO₆, in space group P2_1/c."]}, "run_times": {"this_property": ["Our DFT code, r²SCAN single point with Bader charges (10 atoms, 6×6×6 k-mesh): 8 s on 4 vCPUs (Intel Xeon)."]}}